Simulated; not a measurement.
{"formula": "LaPtBN", "space_group": "P4/nmm", "property": "plasma frequency and Fermi velocity", "method": {"name": "r²SCAN", "program": "The DFT code and BoltzTraP2 26.3.1", "known_error": "In our tests on 28 metals, its plasma frequencies missed the measured ones by 13% in the median and were mostly too high, most of all in the magnets Fe and FeSn, at 1.7 and 2.6 times the measured."}, "notes": ["BoltzTraP2 interpolated the bands from 175 irreducible k-points. The sums over the Fermi surface are at 300 K, without spin–orbit coupling. The plasma frequency is Drude's, unscreened. All electrons are taken to have one mean free path λ, which isn't calculated. Correlations that make electrons heavier are left out."], "values": {"plasma_frequency_eV": 4.53, "rms_fermi_velocity_1e5_m_per_s": 6.25, "resistivity_times_mean_free_path_1e-16_ohm_m2": 15.6, "lowest_plasma_frequency_eV": 4.39, "highest_plasma_frequency_eV": 4.79, "resistivity_times_mean_free_path_along_best_axis_1e-16_ohm_m2": 14.4, "resistivity_times_mean_free_path_along_worst_axis_1e-16_ohm_m2": 16.2}, "structure": {"origin_choice": 2, "cell": {"a": 3.837, "c": 7.867}, "sites": [["La", "2c", 0.25, 0.25, 0.3339], ["Pt", "2a", 0.75, 0.25, 0], ["B", "2c", 0.25, 0.25, 0.837], ["N", "2c", 0.25, 0.25, 0.6542]], "relaxed_in": "r²SCAN", "starting_structure": "a calculated one from the Alexandria database"}, "ground_state": {"method": "r²SCAN", "program": "dft", "energy_above_hull_meV_per_atom": 78, "magnetic_order": "none"}, "notes_on_the_results": {"notes": ["The plasma frequency is 4.39 eV in the ab plane and 4.79 along c, with a root mean square of 4.53. On their own k-mesh, these sums have 0.29 states per eV and atom at the Fermi level.", "The resistivity times λ is 16.2 × 10⁻¹⁶ Ω m² in the ab plane and 14.4 along c, with a harmonic mean of 15.6."]}, "run_times": {"this_property": ["r²SCAN single point with band energies, 2 runs (8 atoms, 384 k-points): 11 s (bands at 72 k-points) and 22 s (bands at 175 k-points) on 4 vCPUs.", "r²SCAN single point with band energies (8 atoms, 384 k-points, bands at 320 k-points): 8 s on 16 vCPUs (Intel Xeon).", "BoltzTraP2, band interpolation and Boltzmann transport, 2 runs (8 atoms, 4 bands): 5 s (72 irreducible k-points) and 5 s (175 irreducible k-points) on 4 vCPUs (Intel Xeon).", "Together these used 5.0 vCPU-minutes."]}}